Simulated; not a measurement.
{"formula": "Mg2MoO4", "space_group": "P4_122", "property": "altermagnetism and spin splitting", "method": {"name": "r²SCAN+U (U = 2.7 eV on Mo)", "program": "dft", "known_error": "Its classing of a given order agreed with a second analysis for all 137 antiferromagnets in our tests, so it is as sure as the calculated order and structure."}, "notes": ["The remaining notes are on the crystal's structure and ground state.", "The gap in r²SCAN+U may be too narrow, but a U on Mo or W can also open a gap in a crystal that is really a metal.", "r²SCAN+U can choose the wrong magnetic order, or give one to a crystal that really has none."], "caution": "Some of these results are doubtful; see the notes after them.", "structure": {"cell": {"a": 6.028, "c": 8.674}, "sites": [["Mg", "4a", 0, 0.2456, 0], ["Mg", "4c", 0.2453, 0.2453, 0.375], ["Mo", "4b", 0.5, 0.2466, 0], ["O", "8d", 0.0225, 0.2581, 0.7582], ["O", "8d", 0.2546, 0.4842, 0.9939]], "relaxed_in": "r²SCAN+U (U = 2.7 eV on Mo)", "starting_structure": "a calculated one from the Alexandria database"}, "values": {"is_altermagnet": false, "largest_spin_moment_within_a_sphere_μB": 1.08, "best_other_order_less_best_altermagnet_meV_per_magnetic_atom": null}, "ground_state": {"method": "r²SCAN+U", "program": "dft", "energy_above_hull_meV_per_atom": 30, "magnetic_order": "antiferromagnetic"}, "notes_on_the_results": {"notes": ["In the calculated order, spins are opposed in all of the Mo–Mo pairs at 3.06 Å. The real crystal's pattern can be another.", "It isn't an altermagnet, since a translation takes one spin's atoms to the other's, which makes the two spins' bands the same at every k-point. Of the orders that were searched, the best altermagnet lies within 0.5 meV per Mo of it, which is too close to rank. That compares the best order of each sort on the structure and k-points of the search's rougher runs, and so leaves out what each gains by relaxing.", "The remaining notes are on the crystal's structure and ground state.", "A U works against bonds between atoms of Mo or W, and favours moments in their place: in our tests with r²SCAN, it removed the pairs of MoO₂'s measured structure, and took the real La₂Mo₂O₇ from 9 to 67 meV per atom above the hull. Here such atoms have moments and lie near enough to bond, so those moments, the structure and any gap may be false, and the crystal may seem more stable than it is."]}}